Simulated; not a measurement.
{"formula": "Zn3Ga", "space_group": "P2_1/m", "property": "electric field gradients and quadrupole couplings", "method": {"name": "r²SCAN", "program": "dft", "known_error": "In our tests on 74 crystals, 83 quadrupole couplings of various elements lay typically 10% from the measured ones, and within 25% four times in five, though small ones can be far off."}, "notes": ["The gradients are for atoms at rest. Vzz is the tensor's principal value of largest size. A coupling is the size of eQVzz/h, for the isotope's tabulated quadrupole moment Q (Stone, IAEA, INDC(NDS)-0833, 2021). A site's number counts its element's sites in the structure's order."], "caution": "Some of these results are doubtful; see the notes after them.", "structure": {"cell": {"a": 4.992, "b": 3.757, "c": 6.654, "beta": 90.07}, "sites": [["Zn", "2e", 0.1237, 0.25, 0.1412], ["Zn", "2e", 0.1247, 0.25, 0.6147], ["Zn", "2e", 0.6258, 0.25, 0.6168], ["Ga", "2e", 0.6252, 0.25, 0.1365]], "relaxed_in": "r²SCAN", "starting_structure": "a calculated one from the Open Quantum Materials Database"}, "values": {"sites": {"Zn1": {"Vzz_1e21_V_per_m2": -5.36, "asymmetry": 0.3, "isotope": "67Zn", "quadrupole_coupling_size_MHz": 15.8, "highest_NQR_line_MHz": 4.67}, "Zn2": {"Vzz_1e21_V_per_m2": -5.95, "asymmetry": 0.34, "isotope": "67Zn", "quadrupole_coupling_size_MHz": 17.5, "highest_NQR_line_MHz": 5.15}, "Zn3": {"Vzz_1e21_V_per_m2": -5.99, "asymmetry": 0.39, "isotope": "67Zn", "quadrupole_coupling_size_MHz": 17.7, "highest_NQR_line_MHz": 5.16}, "Ga": {"Vzz_1e21_V_per_m2": -9.38, "asymmetry": 0.35, "Vzz_axis": "along a (towards a neighbouring Zn)", "isotope": "69Ga", "quadrupole_coupling_size_MHz": 38.8, "highest_NQR_line_MHz": 19.8}}}, "ground_state": {"method": "r²SCAN", "program": "dft", "energy_above_hull_meV_per_atom": 53, "magnetic_order": "none"}, "notes_on_the_results": {"notes": ["By Löwdin's projections, Ga's p orbital along the axis of Vzz holds 1.16 electrons, and the two across it 0.92 each on average. These counts move charge from anions to cations, so they compare only between sites with like neighbours, and to about 0.03 electron. In our tests such counts followed large changes of a gradient, but not always those of about 10%.", "At Zn1, Zn2 and Zn3, a coarser mesh of k-points may change the gradient by up to a quarter, or by 0.04 × 10²¹ V/m² where it is small."]}, "run_times": {"this_property": ["r²SCAN single point with electric field gradients, 2 runs (8 atoms): 18 s (3,072 k-points) and 24 s (1,512 k-points) on 16 vCPUs.", "r²SCAN single point (8 atoms, 700 k-points): 22 s on 16 vCPUs (Intel Xeon).", "Together these used 17 vCPU-minutes."]}}